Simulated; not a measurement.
{"formula": "Pt5Ge", "space_group": "C2/m", "property": "plasma frequency and Fermi velocity", "method": {"name": "r²SCAN", "program": "The DFT code and BoltzTraP2 26.3.1", "known_error": "In our tests on 28 metals, its plasma frequencies missed the measured ones by 13% in the median and were mostly too high, most of all in the magnets Fe and FeSn, at 1.7 and 2.6 times the measured."}, "notes": ["BoltzTraP2 interpolated the bands from 1686 irreducible k-points. The sums over the Fermi surface are at 300 K, without spin–orbit coupling. The plasma frequency is Drude's, unscreened. All electrons are taken to have one mean free path λ, which isn't calculated. Correlations that make electrons heavier are left out."], "structure": {"cell": {"a": 4.386, "b": 9.755, "c": 4.431, "beta": 103.19}, "sites": [["Pt", "2a", 0, 0, 0], ["Pt", "4g", 0, 0.3352, 0], ["Pt", "4h", 0, 0.1563, 0.5], ["Ge", "2d", 0, 0.5, 0.5]], "relaxed_in": "r²SCAN", "starting_structure": "a calculated one from the Alexandria database"}, "values": {"plasma_frequency_eV": 4.66, "rms_fermi_velocity_1e5_m_per_s": 4.35, "resistivity_times_mean_free_path_1e-16_ohm_m2": 11.1, "lowest_plasma_frequency_eV": 3.43, "highest_plasma_frequency_eV": 5.73, "resistivity_times_mean_free_path_along_best_axis_1e-16_ohm_m2": 7.79, "resistivity_times_mean_free_path_along_worst_axis_1e-16_ohm_m2": 17.5}, "ground_state": {"method": "r²SCAN", "program": "dft", "energy_above_hull_meV_per_atom": 81, "magnetic_order": "none"}, "notes_on_the_results": {"notes": ["The plasma frequency is 5.73 eV at 3° from a, 4.54 along b and 3.43 at 3° from the normal to the ab plane, with a root mean square of 4.66. On their own k-mesh, these sums have 0.68 states per eV and atom at the Fermi level.", "The resistivity times λ is 7.79 × 10⁻¹⁶ Ω m² at 4° from a, 11.8 along b and 17.5 at 4° from the normal to the ab plane, with a harmonic mean of 11.1.", "The remaining notes are on the crystal's structure and ground state.", "Another structure of this formula, one built by analogy with a form of Pd₅Ge, in space group C2/m too but with its atoms arranged differently, lies 64 meV per atom below the crystal."]}, "run_times": {"this_property": ["r²SCAN single point with band energies (6 atoms, 480 k-points, bands at 256 k-points): 18 s on 4 vCPUs (AMD EPYC).", "r²SCAN single point with band energies, 5 runs (6 atoms, 480 k-points): from 7 s (bands at 654 k-points) to 16 s (bands at 843 k-points) on 16 vCPUs (AMD EPYC), summing to 51 s.", "BoltzTraP2, band interpolation and Boltzmann transport, 3 runs (6 atoms): from 8 s (5 bands, 256 irreducible k-points) to 20 s (6 bands, 1,686 irreducible k-points) on 4 vCPUs (AMD EPYC), summing to 39 s.", "Together these used 17 vCPU-minutes."]}}